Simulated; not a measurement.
{"formula": "K4NaHg3F12", "space_group": "Im-3m", "property": "electric field gradients and quadrupole couplings", "method": {"name": "r²SCAN", "program": "dft", "known_error": "These runs use the DFT code's usual PAW data, as the ground state did."}, "notes": ["The gradients are for atoms at rest. Vzz is the tensor's principal value of largest size. A coupling is the size of eQVzz/h, for the isotope's tabulated quadrupole moment Q (Stone, IAEA, INDC(NDS)-0833, 2021). A site's number counts its element's sites in the structure's order.", "Spin–orbit coupling is left out, which can move the gradients at and beside Hg. In our tests it moved some heavy elements' by next to nothing, and Bi's in Bi₂Se₃ by over half.", "We haven't compared a gradient at Hg with measurement, so the known error doesn't cover it.", "The gradients are those of the magnetic state, whose order, uneven filling of the orbitals or slight distortion can give a site a gradient or an asymmetry that the structure's symmetry forbids. Where it makes a site's atoms differ, the largest is given. An NQR line leaves out the hyperfine field of that order, which would split it.", "The remaining notes are on the crystal's structure and ground state.", "Without a U, r²SCAN can turn an insulating oxide or halide with moments into a metal.", "r²SCAN can give a metal moments that are too large, or that the real one lacks, and can choose the wrong order."], "caution": "Some of these results are doubtful; see the notes after them.", "structure": {"cell": {"a": 8.882}, "sites": [["K", "8c", 0.25, 0.25, 0.25], ["Na", "2a", 0, 0, 0], ["Hg", "6b", 0, 0.5, 0.5], ["F", "12d", 0.25, 0, 0.5], ["F", "12e", 0.2546, 0, 0]], "relaxed_in": "r²SCAN", "starting_structure": "a calculated one from the Alexandria database"}, "values": {"sites": {"K": {"Vzz_1e21_V_per_m2": -0.62, "asymmetry": 0.0, "isotope": "39K", "quadrupole_coupling_size_MHz": 0.903, "highest_NQR_line_MHz": 0.451}, "Na": {"Vzz_1e21_V_per_m2": 0.0}, "Hg": {"Vzz_1e21_V_per_m2": -9.95, "asymmetry": 0.0, "Vzz_axis": "along ⟨100⟩ (towards a neighbouring F)", "isotope": "201Hg", "quadrupole_coupling_size_MHz": 93.1, "highest_NQR_line_MHz": 46.6}, "F1": {"Vzz_1e21_V_per_m2": 13.1, "asymmetry": 0.0}, "F2": {"Vzz_1e21_V_per_m2": 10.2, "asymmetry": 0.0}}}, "ground_state": {"method": "r²SCAN", "program": "dft", "energy_above_hull_meV_per_atom": 36, "magnetic_order": "ferromagnetic"}, "notes_on_the_results": {"notes": ["Among the atoms of Hg, Vzz lies along 3 different directions.", "At K, F1 and F2, a coarser mesh of k-points may change the gradient by up to a quarter, or by 0.04 × 10²¹ V/m² where it is small.", "The remaining notes are on the crystal's structure and ground state.", "The ground state's Fermi level lies about 0.3 eV below a gap of about 2.2 eV, with 1 hole between them for every 20 atoms. A functional without exact exchange, or a high symmetry, can spread out a carrier that the real crystal traps.", "Spin–orbit coupling takes the ground state's density of states at the Fermi level from 0.26 to 0.43 per eV per atom."]}, "run_times": {"this_property": ["r²SCAN single point with electric field gradients (20 atoms, 500 k-points, spin-polarised): 62 s on 4 vCPUs (Intel Xeon).", "r²SCAN single point with electric field gradients on a coarser k-mesh as a check (20 atoms, 7×7×7 k-mesh, spin-polarised): 50 s on 4 vCPUs (Intel Xeon).", "Together these used 7.5 vCPU-minutes."]}}